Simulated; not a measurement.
{"formula": "C13H13F2IN2", "space_group": "P-1", "property": "band gap", "method": {"name": "HSE06, without phonons or spin–orbit coupling, but for the values that name the coupling", "program": "dft", "known_error": "In our tests on crystals of molecules or rare-gas atoms, HSE06's gap was 2 to 4.6 eV narrower than our G₀W₀'s and 3.8 narrower than one measured band gap, though 0.3 above one edge of absorption."}, "notes": ["The change that spin–orbit coupling makes to the gap is from HSE06 made self-consistent with it.", "Coordinates of k are in the reciprocal axes of the conventional cell."], "values": {"band_gap_eV": 4.2, "gap_type": "indirect, but nearly direct", "valence_top_at": "zone-boundary point k = (0.5, 0, 0)", "conduction_bottom_at": "zone-boundary point k = (0.5, 0.5, 0.5)", "least_direct_gap_eV": 4.21, "least_direct_gap_at": "zone-boundary point k = (0.5, 0.5, 0.5)", "band_gap_with_spin_orbit_eV": 4.2, "least_direct_gap_with_spin_orbit_eV": 4.21}, "structure": {"cell": {"a": 7.312, "b": 9.146, "c": 9.838, "alpha": 75.06, "beta": 84.65, "gamma": 80.3}, "sites": [["C", "2i", 0.0041, 0.3747, 0.1948], ["C", "2i", 0.0384, 0.6834, 0.4083], ["C", "2i", 0.032, 0.201, 0.8768], ["C", "2i", 0.0456, 0.1025, 0.2878], ["C", "2i", 0.0743, 0.7562, 0.7306], ["C", "2i", 0.1406, 0.278, 0.6372], ["C", "2i", 0.151, 0.7612, 0.1636], ["C", "2i", 0.1815, 0.7054, 0.3062], ["C", "2i", 0.18, 0.2197, 0.7774], ["C", "2i", 0.188, 0.3581, 0.1466], ["C", "2i", 0.2279, 0.1001, 0.2362], ["C", "2i", 0.3304, 0.8843, 0.6085], ["C", "2i", 0.3729, 0.5999, 0.7054], ["H", "2i", -0.0029, -0.0041, 0.3409], ["H", "2i", 0.0651, 0.6391, 0.5187], ["H", "2i", 0.0599, 0.156, 0.9874], ["H", "2i", 0.0768, 0.5121, 0.826], ["H", "2i", 0.2482, 0.4584, 0.0881], ["H", "2i", 0.2449, 0.9546, 0.5231], ["H", "2i", 0.3207, -0.0083, 0.2508], ["H", "2i", 0.3225, 0.1911, 0.8085], ["H", "2i", 0.3243, 0.5195, 0.6568], ["H", "2i", 0.3416, 0.9533, 0.6826], ["H", "2i", 0.3818, 0.548, 0.8185], ["H", "2i", 0.4683, 0.8517, 0.5642], ["H", "2i", 0.5114, 0.617, 0.661], ["N", "2i", 0.2525, 0.7465, 0.678], ["N", "2i", 0.3022, 0.2242, 0.1662], ["I", "2i", 0.3788, 0.7814, 0.0148], ["F", "2i", 0.2822, 0.2982, 0.5392], ["F", "2i", 0.3562, 0.6724, 0.3498]], "relaxed_in": "r²SCAN+rVV10", "starting_structure": "a measured one from the Crystallography Open Database"}, "ground_state": {"method": "r²SCAN+rVV10", "program": "dft", "energy_above_hull_meV_per_atom": 290, "band_gap_eV": 3.38, "band_gap_with_spin_orbit_eV": 3.38, "magnetic_order": "none"}, "notes_on_the_results": {"notes": ["The remaining notes are on the crystal's structure and ground state.", "Its volume ends 6% smaller than in the measured structure from which it began. The calculation leaves out thermal and zero-point expansion."]}, "run_times": {"this_property": ["HSE06 single point with band energies, 2 runs (62 atoms, 8 k-points): 27 s (bands at 1 k-point) and 30 s (bands at 5 k-points) on 16 vCPUs (Intel Xeon).", "HSE06+SOC single point with band energies (62 atoms, 8 k-points, bands at 1 k-point): 65 s on 32 vCPUs (AMD EPYC).", "Together these used 50 vCPU-minutes."]}}